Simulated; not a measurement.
{"series": "Responses to fields and strains: Fluorite oxides with 1 La on cation sites and 1 P on cation sites, in a cell of 32 formula units, stress-free", "what_changes": "the host", "about": "These values are gathered from the members' own records, and the series may have further members that aren't given here. A pair of members is compared in the methods that have both. The methods disagree on it if two put it in opposite orders, each by more than any stated margin, and it's otherwise too close to tell if one is within that margin. Signs are counted likewise. A percentage is null where the mean size is within the margin. Agreement between methods doesn't show that they're right.", "quantities": [{"quantity": "the polar phase's mean static permittivity", "methods_and_checks": ["DFT, for one domain at 0 K, from structures that the learned potential PET-MAD proposed. Each functional has its own relaxations. Against measurements, the static permittivity of stress-free cells in r²SCAN+rVV10 had errors of −31 to +145% (8 values) in HfO2 and its alloys and −11 to +27% (6 values) in ZrO2 and its alloys."], "members": [{"member": "Hf0.5Zr0.5O2", "r²SCAN+rVV10": 23.9, "r²SCAN": 24.8, "PBEsol": 25.4, "LDA": 23.8, "HSE06": 24.0}, {"member": "HfO2", "r²SCAN+rVV10": 22.1, "r²SCAN": 22.9, "PBEsol": 23.5, "LDA": 22.3, "HSE06": 22.2}], "agreement": {"margin": 0.2, "all methods": {"on_each_member's_sign": {"agree": 2, "disagree": 0}, "on_each_pair's_order": {"agree": 1, "disagree": 0}}, "r²SCAN against r²SCAN+rVV10": {"on_each_member's_sign": {"agree": 2, "disagree": 0}, "on_each_pair's_order": {"agree": 1, "disagree": 0}, "mean_difference": 0.85, "mean_absolute_difference_as_percent_of_the_mean_size": 3.7, "mean_absolute_difference_in_changes_between_members_as_percent_of_their_mean_size": 5.6}, "PBEsol against r²SCAN+rVV10": {"on_each_member's_sign": {"agree": 2, "disagree": 0}, "on_each_pair's_order": {"agree": 1, "disagree": 0}, "mean_difference": 1.45, "mean_absolute_difference_as_percent_of_the_mean_size": 6.3, "mean_absolute_difference_in_changes_between_members_as_percent_of_their_mean_size": 5.6}, "LDA against r²SCAN+rVV10": {"on_each_member's_sign": {"agree": 2, "disagree": 0}, "on_each_pair's_order": {"agree": 1, "disagree": 0}, "mean_difference": 0.05, "mean_absolute_difference_as_percent_of_the_mean_size": 0.7, "mean_absolute_difference_in_changes_between_members_as_percent_of_their_mean_size": 16.7}, "HSE06 against r²SCAN+rVV10": {"on_each_member's_sign": {"agree": 2, "disagree": 0}, "on_each_pair's_order": {"agree": 1, "disagree": 0}, "mean_difference": 0.1, "mean_absolute_difference_as_percent_of_the_mean_size": 0.4, "mean_absolute_difference_in_changes_between_members_as_percent_of_their_mean_size": 0.0}}}, {"quantity": "the polar phase's e33, in C/m²", "methods_and_checks": ["DFT, for one domain at 0 K, from structures that the learned potential PET-MAD proposed. Each functional has its own relaxations. Signs are for an axis along the polarisation, as counted from the fluorite structure. This quantity wasn't checked against measurements in HfO2 or ZrO2."], "members": [{"member": "Hf0.5Zr0.5O2", "r²SCAN+rVV10": -1.35, "r²SCAN": -1.25, "PBEsol": -1.24, "LDA": -1.44, "HSE06": -1.23}, {"member": "HfO2", "r²SCAN+rVV10": -1.23, "r²SCAN": -1.16, "PBEsol": -1.15, "LDA": -1.31, "HSE06": -1.19}], "agreement": {"margin": 0.015, "all methods": {"on_each_member's_sign": {"agree": 2, "disagree": 0}, "on_each_pair's_order": {"agree": 1, "disagree": 0}}, "r²SCAN against r²SCAN+rVV10": {"on_each_member's_sign": {"agree": 2, "disagree": 0}, "on_each_pair's_order": {"agree": 1, "disagree": 0}, "mean_difference": 0.085, "mean_absolute_difference_as_percent_of_the_mean_size": 6.6, "mean_absolute_difference_in_changes_between_members_as_percent_of_their_mean_size": 25.0}, "PBEsol against r²SCAN+rVV10": {"on_each_member's_sign": {"agree": 2, "disagree": 0}, "on_each_pair's_order": {"agree": 1, "disagree": 0}, "mean_difference": 0.095, "mean_absolute_difference_as_percent_of_the_mean_size": 7.4, "mean_absolute_difference_in_changes_between_members_as_percent_of_their_mean_size": 25.0}, "LDA against r²SCAN+rVV10": {"on_each_member's_sign": {"agree": 2, "disagree": 0}, "on_each_pair's_order": {"agree": 1, "disagree": 0}, "mean_difference": -0.085, "mean_absolute_difference_as_percent_of_the_mean_size": 6.6, "mean_absolute_difference_in_changes_between_members_as_percent_of_their_mean_size": 8.3}, "HSE06 against r²SCAN+rVV10": {"on_each_member's_sign": {"agree": 2, "disagree": 0}, "on_each_pair's_order": {"agree": 1, "disagree": 0}, "mean_difference": 0.08, "mean_absolute_difference_as_percent_of_the_mean_size": 6.2, "mean_absolute_difference_in_changes_between_members_as_percent_of_their_mean_size": 66.7}}}, {"quantity": "the polar phase's d33 with its plane clamped, in pm/V", "methods_and_checks": ["DFT, for one domain at 0 K, from structures that the learned potential PET-MAD proposed. Each functional has its own relaxations. Signs are for an axis along the polarisation, as counted from the fluorite structure. This quantity wasn't checked against measurements in HfO2 or ZrO2."], "members": [{"member": "Hf0.5Zr0.5O2", "r²SCAN+rVV10": -3.83, "r²SCAN": -3.56, "PBEsol": -3.64, "LDA": -4.06, "HSE06": -3.45}, {"member": "HfO2", "r²SCAN+rVV10": -3.36, "r²SCAN": -3.19, "PBEsol": -3.27, "LDA": -3.56, "HSE06": -3.27}], "agreement": {"margin": 0.05, "all methods": {"on_each_member's_sign": {"agree": 2, "disagree": 0}, "on_each_pair's_order": {"agree": 1, "disagree": 0}}, "r²SCAN against r²SCAN+rVV10": {"on_each_member's_sign": {"agree": 2, "disagree": 0}, "on_each_pair's_order": {"agree": 1, "disagree": 0}, "mean_difference": 0.22, "mean_absolute_difference_as_percent_of_the_mean_size": 6.1, "mean_absolute_difference_in_changes_between_members_as_percent_of_their_mean_size": 21.3}, "PBEsol against r²SCAN+rVV10": {"on_each_member's_sign": {"agree": 2, "disagree": 0}, "on_each_pair's_order": {"agree": 1, "disagree": 0}, "mean_difference": 0.14, "mean_absolute_difference_as_percent_of_the_mean_size": 3.9, "mean_absolute_difference_in_changes_between_members_as_percent_of_their_mean_size": 21.3}, "LDA against r²SCAN+rVV10": {"on_each_member's_sign": {"agree": 2, "disagree": 0}, "on_each_pair's_order": {"agree": 1, "disagree": 0}, "mean_difference": -0.215, "mean_absolute_difference_as_percent_of_the_mean_size": 6.0, "mean_absolute_difference_in_changes_between_members_as_percent_of_their_mean_size": 6.4}, "HSE06 against r²SCAN+rVV10": {"on_each_member's_sign": {"agree": 2, "disagree": 0}, "on_each_pair's_order": {"agree": 1, "disagree": 0}, "mean_difference": 0.235, "mean_absolute_difference_as_percent_of_the_mean_size": 6.5, "mean_absolute_difference_in_changes_between_members_as_percent_of_their_mean_size": 61.7}}}, {"quantity": "the tetragonal phase's mean static permittivity", "methods_and_checks": ["DFT, for one domain at 0 K, from structures that the learned potential PET-MAD proposed. Each functional has its own relaxations. Against measurements, the static permittivity of stress-free cells in r²SCAN+rVV10 had errors of −31 to +145% (8 values) in HfO2 and its alloys and −11 to +27% (6 values) in ZrO2 and its alloys."], "members": [{"member": "Hf0.5Zr0.5O2", "note": "In r²SCAN+rVV10, r²SCAN, PBEsol and HSE06 the tetragonal cell has distorted with the cell's own period, and only 60 to 77% of the Hf and Zr that could have eight bonds keep them. That can halve its permittivity. The other methods are in a less distorted form. The tetragonal phase's ions don't respond linearly to fields of ±1 MV/cm in r²SCAN+rVV10, so its linear values may hold only for much smaller ones.", "r²SCAN+rVV10": 42.5, "r²SCAN": 43.1, "PBEsol": 42.2, "LDA": 40.3, "HSE06": 37.6}, {"member": "HfO2", "note": "In every method the tetragonal cell has distorted with the cell's own period, and only 53 to 70% of the Hf and Zr that could have eight bonds keep them. That can halve its permittivity. The tetragonal phase's ions don't respond linearly to fields of ±1 MV/cm in r²SCAN+rVV10, so its linear values may hold only for much smaller ones.", "r²SCAN+rVV10": 40.8, "r²SCAN": 43.9, "PBEsol": 40.5, "LDA": 41.8, "HSE06": 37.9}], "agreement": {"margin": 0.4, "all methods": {"on_each_member's_sign": {"agree": 2, "disagree": 0}, "on_each_pair's_order": {"agree": 0, "disagree": 1}}, "r²SCAN against r²SCAN+rVV10": {"on_each_member's_sign": {"agree": 2, "disagree": 0}, "on_each_pair's_order": {"agree": 0, "disagree": 1}, "mean_difference": 1.85, "mean_absolute_difference_as_percent_of_the_mean_size": 4.4, "mean_absolute_difference_in_changes_between_members_as_percent_of_their_mean_size": 147.1}, "PBEsol against r²SCAN+rVV10": {"on_each_member's_sign": {"agree": 2, "disagree": 0}, "on_each_pair's_order": {"agree": 1, "disagree": 0}, "mean_difference": -0.3, "mean_absolute_difference_as_percent_of_the_mean_size": 0.7, "mean_absolute_difference_in_changes_between_members_as_percent_of_their_mean_size": 0.0}, "LDA against r²SCAN+rVV10": {"on_each_member's_sign": {"agree": 2, "disagree": 0}, "on_each_pair's_order": {"agree": 0, "disagree": 1}, "mean_difference": -0.6, "mean_absolute_difference_as_percent_of_the_mean_size": 3.8, "mean_absolute_difference_in_changes_between_members_as_percent_of_their_mean_size": 188.2}, "HSE06 against r²SCAN+rVV10": {"on_each_member's_sign": {"agree": 2, "disagree": 0}, "on_each_pair's_order": {"agree": 0, "disagree": 0, "too_close_to_tell": 1}, "mean_difference": -3.9, "mean_absolute_difference_as_percent_of_the_mean_size": 9.4, "mean_absolute_difference_in_changes_between_members_as_percent_of_their_mean_size": 117.6}}}, {"quantity": "the monoclinic phase's mean static permittivity", "methods_and_checks": ["DFT, for one domain at 0 K, from structures that the learned potential PET-MAD proposed. Each functional has its own relaxations. Against measurements, the static permittivity of stress-free cells in r²SCAN+rVV10 had errors of −31 to +145% (8 values) in HfO2 and its alloys and −11 to +27% (6 values) in ZrO2 and its alloys."], "members": [{"member": "Hf0.5Zr0.5O2", "r²SCAN+rVV10": 19.3, "r²SCAN": 19.9, "PBEsol": 20.2, "LDA": 19.0, "HSE06": 19.2}, {"member": "HfO2", "r²SCAN+rVV10": 18.0, "r²SCAN": 18.4, "PBEsol": 18.6, "LDA": 17.6, "HSE06": 17.7}], "agreement": {"margin": 0.2, "all methods": {"on_each_member's_sign": {"agree": 2, "disagree": 0}, "on_each_pair's_order": {"agree": 1, "disagree": 0}}, "r²SCAN against r²SCAN+rVV10": {"on_each_member's_sign": {"agree": 2, "disagree": 0}, "on_each_pair's_order": {"agree": 1, "disagree": 0}, "mean_difference": 0.5, "mean_absolute_difference_as_percent_of_the_mean_size": 2.7, "mean_absolute_difference_in_changes_between_members_as_percent_of_their_mean_size": 15.4}, "PBEsol against r²SCAN+rVV10": {"on_each_member's_sign": {"agree": 2, "disagree": 0}, "on_each_pair's_order": {"agree": 1, "disagree": 0}, "mean_difference": 0.75, "mean_absolute_difference_as_percent_of_the_mean_size": 4.0, "mean_absolute_difference_in_changes_between_members_as_percent_of_their_mean_size": 23.1}, "LDA against r²SCAN+rVV10": {"on_each_member's_sign": {"agree": 2, "disagree": 0}, "on_each_pair's_order": {"agree": 1, "disagree": 0}, "mean_difference": -0.35, "mean_absolute_difference_as_percent_of_the_mean_size": 1.9, "mean_absolute_difference_in_changes_between_members_as_percent_of_their_mean_size": 7.7}, "HSE06 against r²SCAN+rVV10": {"on_each_member's_sign": {"agree": 2, "disagree": 0}, "on_each_pair's_order": {"agree": 1, "disagree": 0}, "mean_difference": -0.2, "mean_absolute_difference_as_percent_of_the_mean_size": 1.1, "mean_absolute_difference_in_changes_between_members_as_percent_of_their_mean_size": 15.4}}}]}